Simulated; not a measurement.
{"formula": "ScHfTaO6", "space_group": "P4_2nm", "property": "band gap", "method": {"name": "HSE06, without phonons or spin–orbit coupling, but for the values that name the coupling", "program": "dft"}, "notes": ["HSE06's band edges were sought on its k-mesh, at points where the ground state's bands lie at or near their edges, and where its own levels pointed to a narrower gap. So a place that symmetry doesn't fix is usually taken from those bands, and is only rough.", "The change that spin–orbit coupling makes to the gap is from HSE06 made self-consistent with it.", "Coordinates of k are in the reciprocal axes of the conventional cell."], "structure": {"cell": {"a": 4.789, "c": 9.481}, "sites": [["Sc", "2a", 0, 0, 0], ["Hf", "2a", 0, 0, 0.3329], ["Ta", "2a", 0, 0, 0.6671], ["O", "4c", 0.1904, 0.1904, 0.5073], ["O", "4c", 0.1931, 0.1931, 0.8248], ["O", "4c", 0.2046, 0.2046, 0.1698]], "relaxed_in": "r²SCAN", "starting_structure": "a calculated one from the Alexandria database"}, "values": {"band_gap_eV": 5.12, "gap_type": "indirect", "valence_top_at": "Γ", "conduction_bottom_at": "near k = (0.25, 0, 0)", "least_direct_gap_eV": 5.19, "least_direct_gap_at": "Γ", "band_gap_with_spin_orbit_eV": 5.09, "least_direct_gap_with_spin_orbit_eV": 5.14}, "ground_state": {"method": "r²SCAN", "program": "dft", "energy_above_hull_meV_per_atom": 29, "band_gap_eV": 3.98, "band_gap_with_spin_orbit_eV": 3.95, "magnetic_order": "none"}, "notes_on_the_results": {"on_the_method": {"known_error": "In our tests on 35 oxides of early transition metals to which it gave over 4 eV, HSE06's gap was always wider than the measured one, mostly an edge of absorption, by 1.0 eV on average."}}, "run_times": {"this_property": ["HSE06 single point with band energies, 2 runs (18 atoms): 15 s (18 k-points, bands at 1 k-point) and 27 s (32 k-points, bands at 3 k-points) on 16 vCPUs (AMD EPYC).", "HSE06+SOC single point with band energies (18 atoms, 18 k-points, bands at 1 k-point): 2.2 min on 16 vCPUs (AMD EPYC).", "Together these used 46 vCPU-minutes."]}}